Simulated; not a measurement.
{"property": "migration barrier of a dopant or an impurity", "host": "Cu", "host_structure": "fcc", "guest": "Co", "defect": "Co on a site of Cu, paired with a vacancy of Cu", "definition": "The highest point of the lowest path that was found on which the guest can travel without end in at least one direction, counted from the defect's lowest form (a form is a relaxed local minimum). As for diffusion in equilibrium, the path needn't pass through that form, though a guest that starts there has to get out of it first. Only paths on which the vacancy stays within 3.6 Å of the guest's site count, so the path has any way that the vacancy needs round the guest as well as their exchange. It leaves out the energy to form the vacancy.", "method": "Plane-wave PAW DFT in our DFT code, on the host's r²SCAN lattice, with the supercell fixed and all atoms free. Forms were relaxed from many starts and joined by climbing-image elastic bands, in r²SCAN at 420 eV, in 108 sites with 2×2×2 k-points. In all it took 8 relaxations and 9 bands in r²SCAN. r²SCAN's barrier is from single points on the deciding structures, at 520 eV with 4×4×4 k-points. The moments were free, from one start in which none was reversed. There is no zero-point, thermal, spin–orbit or added dispersion term.", "known_errors": "r²SCAN missed 10 measured activation energies of solutes in Cu and Al by 0.23 eV on average (at worst 0.56 too low). No other host was checked. The search can miss a lower form or path. A second one, with other random starts and twice the effort, moved 3 of 97 barriers by over 0.1 eV. VASP, on the same structures, came within 0.02 eV of 18 r²SCAN barriers of closed-shell defects in hosts with a gap, on average, and 0.11 at worst.", "migration_barrier_eV": {"r2SCAN": 0.81}, "r2SCAN_barrier_is_for_travel": "in all three dimensions", "highest_hop_in_which_the_guest_moves": {"top_over_the_lowest_form_eV": {"r2SCAN": 0.81}, "top_over_its_own_lower_end_in_r2SCAN_as_relaxed_eV": 0.79}, "diffusion_by_thermal_vacancies": {"about": "The activation energy is the formation energy, less the binding (positive if they attract), plus the migration barrier, all in r²SCAN.", "r2SCAN_vacancy_formation_eV": 1.18, "r2SCAN_binding_of_the_lowest_pair_eV": -0.01, "r2SCAN_activation_energy_eV": 1.99}, "directions": {"about": "These are r²SCAN's as relaxed, and those by extent count from form A. Directions and planes are in the conventional cell, and stand for their equivalents, which together may span more dimensions than one path does. All but the lowest had a lighter search, and so are upper bounds.", "r2SCAN_barriers_by_extent_of_travel_eV": {"in all three dimensions": 0.83}}, "path": {"about": "Structures and energies here are r²SCAN's as relaxed, before the final single points, and energies count from form A. A letter stands for all of a form's copies by symmetry, and a hop may be taken either way. Up to five of the lowest forms are listed, with those on the path. Other atoms than those named may lie well off their sites.", "forms": {"A": {"r2SCAN_energy_eV": 0.0, "is": "Co on a site of Cu, with a site of Cu empty 3.6 Å from its own. Nearest to the guest are 12 Cu at 2.52 to 2.53 Å."}, "B": {"r2SCAN_energy_eV": 0.02, "is": "Co on a site of Cu, with a site of Cu empty 2.5 Å from its own. Nearest to the guest are 11 Cu at 2.50 to 2.56 Å."}}, "hops": [{"hop": 1, "between": ["B", "A"], "largest_moves": "Cu by 2.5 Å", "r2SCAN_energies_along_it_eV": [0.02, 0.2, 0.59, 0.83, 0.62, 0.19, 0.0]}, {"hop": 2, "between": ["B", "B"], "largest_moves": "Co by 2.5 Å", "r2SCAN_energies_along_it_eV": [0.02, 0.21, 0.76, 0.81, 0.69, 0.19, 0.02], "is_the_highest": true, "its_moments_or_occupations_change_on_the_way": true}], "a_sequence_of_hops_that_repeats": [1, 2, 1], "at_the_highest_saddle": "Nearest to the guest are 4 Cu at 2.35 Å and 4 Cu at 2.72 Å."}, "r2SCAN_as_relaxed_by_sites_in_the_supercell_eV": {"108": 0.83}, "structures": {"about": "The cells are the host's r²SCAN ones. The atoms are those within 4.5 Å of the guest, in Å from it, as r²SCAN relaxed them. The saddle needn't lie beside the lowest form.", "space_group": "Fm-3m (225)", "conventional_cell_ang": [[3.577, 0.0, 0.0], [0.0, 3.577, 0.0], [0.0, 0.0, 3.577]], "supercell_ang": [[0.0, 0.0, 10.73], [10.73, 0.0, 0.0], [0.0, 10.73, 0.0]], "lowest_form": ["Co 0.00 0.00 0.00", "Cu -0.01 1.78 1.78", "Cu 0.00 -1.79 1.78", "Cu -0.01 1.78 -1.79", "Cu -0.01 -1.79 -1.79", "Cu -1.80 0.00 1.77", "Cu -1.80 1.77 0.00", "Cu -1.80 -1.77 0.00", "Cu -1.80 0.00 -1.77", "Cu 1.79 0.00 1.79", "Cu 1.79 1.79 0.00", "Cu 1.79 -1.79 0.00", "Cu 1.79 0.00 -1.79", "Cu 0.00 0.00 3.57", "Cu 0.00 3.57 0.00", "Cu 0.00 -3.58 0.00", "Cu 0.00 0.00 -3.58", "Cu 3.59 0.00 0.00", "Cu -3.58 1.77 1.77", "Cu -3.58 -1.77 1.77", "Cu -3.58 1.77 -1.77", "Cu -3.58 -1.77 -1.77", "Cu -1.79 1.78 3.57", "Cu -1.79 3.57 1.78", "Cu -1.79 -1.78 3.57", "Cu -1.79 -3.57 1.78", "Cu -1.79 3.57 -1.79", "Cu -1.79 -3.57 -1.79", "Cu -1.79 1.78 -3.57", "Cu -1.79 -1.78 -3.57", "Cu 1.79 1.79 3.57", "Cu 1.79 3.57 1.79", "Cu 1.79 -1.79 3.57", "Cu 1.79 3.57 -1.79", "Cu 1.79 -3.58 1.79", "Cu 1.79 1.79 -3.58", "Cu 1.79 -3.58 -1.79", "Cu 1.79 -1.79 -3.58", "Cu 3.59 1.78 1.78", "Cu 3.59 -1.79 1.78", "Cu 3.59 1.78 -1.79", "Cu 3.59 -1.79 -1.79"], "highest_saddle": ["Co 0.00 0.00 0.00", "Cu 0.93 -0.93 1.95", "Cu -0.93 0.93 1.95", "Cu -0.93 0.93 -1.95", "Cu 0.93 -0.93 -1.95", "Cu -0.84 2.59 0.00", "Cu 2.59 -0.84 0.00", "Cu -2.59 0.84 0.00", "Cu 0.84 -2.59 0.00", "Cu 0.88 2.64 1.78", "Cu 0.88 2.64 -1.78", "Cu 2.64 0.88 -1.78", "Cu 2.64 0.88 1.78", "Cu -2.64 -0.89 1.78", "Cu -0.89 -2.64 1.78", "Cu -2.64 -0.89 -1.78", "Cu -0.89 -2.64 -1.78", "Cu 2.65 2.65 0.00", "Cu -2.65 -2.65 0.00", "Cu 0.91 0.91 3.62", "Cu 0.91 0.91 -3.62", "Cu -0.91 -0.91 3.62", "Cu -0.91 -0.91 -3.62", "Cu -2.68 2.68 1.78", "Cu -2.68 2.68 -1.78", "Cu 2.68 -2.68 -1.78", "Cu 2.68 -2.68 1.78"]}, "warnings_in_any_run_including_those_set_aside": {"cutoff_below_recommended": "The cutoff of 420 eV is below the recommended 500 eV.", "neb_electronic_states": "The barrier may be based on energies from two different electronic states."}, "run_times": ["a stretch of the search, which is many r²SCAN relaxations and elastic bands, in our DFT code, 3 runs (107 atoms): 2,552 to 6,756 s each on 32 vCPUs (AMD EPYC).", "r²SCAN single point, at the higher cutoff and on the finer mesh, in our DFT code, 5 runs (107 atoms): 733 to 1,386 s each on 16 vCPUs (AMD EPYC).", "r²SCAN single point, at the higher cutoff and on the finer mesh, in our DFT code, 6 runs (107 atoms): 811 to 2,227 s each on 32 vCPUs (AMD EPYC, Intel Xeon).", "r²SCAN relaxation and single point of a cell without the pair, in our DFT code, 3 runs (107 to 108 atoms): 389 to 1,542 s each on 16 vCPUs (AMD EPYC).", "r²SCAN relaxation and single point of a cell without the pair, in our DFT code (108 atoms): 1,296 s on 32 vCPUs (AMD EPYC)."]}